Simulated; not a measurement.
{"formula": "K2SeBr6", "space_group": "Fm-3m", "property": "large polarons", "method": {"name": "r²SCAN+rVV10, by Fröhlich's model and Feynman's solution of it, from the band masses, the Born charges and the vibrations at Γ, with the response to a field in r²SCAN", "program": "dft", "known_error": "In our tests on six simple semiconductors and halides, the electrons' coupling lay within 20% of the value that follows from measurements in five (listed by Devreese, arXiv:cond-mat/0004497) and was half of it in CuCl (whose measured phonon we took from memory), and holes, edges of d or f bands and compounds of Pb, Bi or Po weren't tested."}, "notes": ["Spin–orbit coupling is left out. Where an edge is made of the levels of Se or Br, other than s levels, it can change that carrier's mass severalfold, and the other values change with the mass.", "Masses are in electron masses, at the polar phonons' energy from each band edge, and α is the Fröhlich coupling. The model leaves out short-range forces, which can trap a carrier whatever its α.", "The remaining notes are on the crystal's structure and ground state.", "A real form can lie above another if it is made at high pressure or temperature. DFT can also misrank two forms, as r²SCAN puts rutile above anatase, and hcp Co above bcc.", "The gap of a halide in r²SCAN+rVV10 is typically 25 to 35% too narrow, by our tests."], "caution": "Some of these results are doubtful; see the notes after them.", "values": {"electron_frohlich_coupling": null, "electron_polaron_binding_meV": null, "electron_polaron_mass_m_e": null, "hole_frohlich_coupling": null, "hole_polaron_binding_meV": null, "hole_polaron_mass_m_e": null, "mean_longitudinal_polar_phonon_meV": null}, "structure": {"cell": {"a": 10.357}, "sites": [["K", "8c", 0.25, 0.25, 0.25], ["Se", "4a", 0, 0, 0], ["Br", "24e", 0.2482, 0, 0]], "relaxed_in": "r²SCAN+rVV10", "starting_structure": "a measured one from the Crystallography Open Database"}, "ground_state": {"method": "r²SCAN+rVV10", "program": "dft", "energy_above_hull_meV_per_atom": 8, "magnetic_order": "none"}, "notes_on_the_results": {"notes": ["A vibration at Γ is imaginary, at 29i cm⁻¹, so the crystal would distort. That vibration's kinetic energy is 100% Br.", "ε∞ is 4.49. What follows is for the undistorted crystal, and leaves out any vibration that stays imaginary with the long wave's own field. By the others, 1/ε∞ − 1/ε₀, as a mean over directions, is 0.131. The longitudinal polar modes that screen most lie between 10 and 32 meV. One mean stands for them only roughly. Of all this, only ε∞ counts as a value.", "Electrons, at L: the conductivity mass is 0.32, and α uses ⟨√m⟩² = 0.33. Summed over the polar modes, α is 2.25, and with a mean phonon of 16 meV the length √(ħ/2mω) is 26.6 Å. The polaron is bound by 38.2 meV, and its mass is 0.51. None of these numbers for the electrons counts as a value, since the crystal would distort.", "Holes, at Γ: the conductivity mass is 1.3, and α uses ⟨√m⟩² = 1.4, over 3 bands. Summed over the polar modes, α is 4.72, and with a mean phonon of 16 meV the length √(ħ/2mω) is 12.7 Å. The polaron is bound by 83.1 meV, and its mass is 5.3. The bands' mixing, which is left out, would make the polaron heavier. By direction and band, the masses run from about 0.67 to 14 or more, so one mass stands for them only roughly. At 0.61 Å⁻¹ from this edge the band is still within 0.03 eV of it, where even the heaviest fitted mass would put it 0.10 eV away. So the band is flatter along that way than the model takes it to be, or has another valley there, and these carriers' values are rough. None of these numbers for the holes counts as a value, since the crystal would distort.", "The remaining notes are on the crystal's structure and ground state.", "The crystal lies 8 meV per atom above another structure of this formula, one built by analogy with a form of K₂TeBr₆, in space group P2_1/c."]}, "run_times": {"this_property": ["r²SCAN+rVV10 finite-difference Γ-point phonons with their ground state (9 atoms, 4×4×4 k-mesh): 17 s on 16 vCPUs (Intel Xeon).", "r²SCAN DFPT permittivity and Born charges with their ground state (9 atoms, 4×4×4 k-mesh, further k-points of its own for the field's response): 17 s on 4 vCPUs (AMD EPYC).", "r²SCAN+rVV10 single point with band energies, 2 runs (9 atoms, 4×4×4 k-mesh): 8 s (bands at 35 k-points) and 9 s (bands at 49 k-points) on 4 vCPUs (AMD EPYC).", "Together these used 6.8 vCPU-minutes."]}}